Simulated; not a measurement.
{"formula": "Ba2In2Sb3", "space_group": "C2/m", "property": "plasma frequency and Fermi velocity", "method": {"name": "r²SCAN+rVV10", "program": "The DFT code and BoltzTraP2 26.3.1", "known_error": "In our tests on 28 metals, its plasma frequencies missed the measured ones by 13% in the median and were mostly too high, most of all in the magnets Fe and FeSn, at 1.7 and 2.6 times the measured."}, "notes": ["BoltzTraP2 interpolated the bands from 352 irreducible k-points. The sums over the Fermi surface are at 300 K, without spin–orbit coupling. The plasma frequency is Drude's, unscreened. All electrons are taken to have one mean free path λ, which isn't calculated. Correlations that make electrons heavier are left out."], "caution": "Some of these results are doubtful; see the notes after them.", "structure": {"cell": {"a": 17.499, "b": 4.794, "c": 14.598, "beta": 125.67}, "sites": [["Ba", "4i", 0.1003, 0, 0.4619], ["Ba", "4i", 0.2387, 0, 0.8405], ["In", "4i", 0.0981, 0, 0.1664], ["In", "4i", 0.4499, 0, 0.191], ["Sb", "4i", 0.1057, 0, 0.9553], ["Sb", "4i", 0.3463, 0, 0.6881], ["Sb", "4i", 0.4143, 0, 0.3562]], "relaxed_in": "r²SCAN+rVV10", "starting_structure": "a calculated one from the Alexandria database"}, "values": {"plasma_frequency_eV": 1.44, "rms_fermi_velocity_1e5_m_per_s": 3.93, "resistivity_times_mean_free_path_1e-16_ohm_m2": 101, "lowest_plasma_frequency_eV": 0.71, "highest_plasma_frequency_eV": 1.97, "resistivity_times_mean_free_path_along_best_axis_1e-16_ohm_m2": 61.3, "resistivity_times_mean_free_path_along_worst_axis_1e-16_ohm_m2": 331}, "ground_state": {"method": "r²SCAN+rVV10", "program": "dft", "energy_above_hull_meV_per_atom": 36, "magnetic_order": "none"}, "notes_on_the_results": {"notes": ["The plasma frequency is 1.97 eV along b, 1.37 at 13° from c and 0.71 at 13° from the normal to the bc plane, with a root mean square of 1.44. On their own k-mesh, these sums have 0.18 states per eV and atom at the Fermi level.", "The resistivity times λ is 61.3 × 10⁻¹⁶ Ω m² along b, 96.1 at 12° from c and 331 at 12° from the normal to the bc plane, with a harmonic mean of 101.", "In this method it has few carriers, whose number rests on a slight overlap of the bands, so these figures are only rough."]}, "run_times": {"this_property": ["r²SCAN+rVV10 single point with band energies, 5 runs (14 atoms, 108 k-points): from 21 s (bands at 51 k-points) to 41 s (bands at 320 k-points) on 16 vCPUs (AMD EPYC), summing to 2.5 min.", "BoltzTraP2, band interpolation and Boltzmann transport, 3 runs (14 atoms, 4 bands): from 2 s (51 irreducible k-points) to 3 s (352 irreducible k-points) on 4 vCPUs (AMD EPYC), summing to 7 s.", "Together these used 40 vCPU-minutes."]}}